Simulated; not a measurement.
{"material": "amorphous SiO₂/largely crystalline HfO₂ with an oxide layer of 50% Ge and 50% Nb", "family": "dipole layers between amorphous silica and largely crystalline hafnia", "design": {"dopant": "Nb", "codopant": "Ge", "share": 50}, "added_cations_1e14_per_cm2": {"Ge": 3.63, "Nb": 3.63}, "method": "Learned potentials made this structure. NEP89 quenched the two films, and PET-MAD relaxed them, and then, with every mass set to 25 u, melted the middle of the stack at 5000 K, held it at 3200 K for 4.5 ps, cooled it to 1400 K in 9 ps and then to 100 K, and relaxed it. r²SCAN at 500 eV (PAW, Γ point, dipole correction) then relaxed it for up to 12 steps, towards 0.12 eV/Å. Atoms tagged 0 stayed where the potentials put them, and those tagged 2 moved as one body. The undoped stacks' and crystalline oxides' values were calculated beforehand in the DFT code, with the same PAW files. A threshold shift is the vacuum step of a blank, which is the same stack with a layer of HfO₂, less this stack's.", "check_against_measurements": "This method missed its check: for six elements, differences between mean shifts were 0.32 V off, where 0.25 was allowed and predicting no change gives 0.44. That supports a large change's direction, and not its size. The other quantities are unchecked. No measured shift was compared for Ge. No measured shift was compared for Nb.", "limits": "There is no silicon channel, gate metal or fixed charge, and the layer was put at the interface by hand. The potentials have no explicit long-range electrostatics. PET-MAD's energies favour large dipoles more than r²SCAN's do, so it probably exaggerates differences between layers. The slab's free faces can set its gap. The melt's height is fixed by an assumed volume for each oxide, which the added thickness mostly repeats.", "note": "This is one small glass. Its step scatters from glass to glass by 0.6 to 1.2 V, depending on the layer, so only the mean of many is a prediction. A state's shares are as the DFT code divides it among the atoms, and another division would give other shares.", "zero_of_the_shifts": "The blank only adds HfO₂ to HfO₂, which should shift nothing, yet its vacuum step lies 0.26 ± 0.05 V from that of the stack with no layer, for an unknown cause. So the zero of these shifts is unsure by about that much, and those from the blank were mostly more negative than the measured ones. This layer's mean shift is negative from the blank and positive from the stack with no layer, so the calculation doesn't show which way it moves a threshold.", "threshold_shift_of_all_cells_V": {"mean": -0.135, "standard_error": 0.064, "cells": 125, "mean_from_the_stack_with_no_layer": 0.124}, "r2SCAN": {"vacuum_step_hafnia_less_silica_eV": -1.49, "slab_gap_eV": 3.298, "highest_filled_state_shares": {"O": 0.94, "Si": 0.0, "Hf": 0.06, "Nb": 0.0, "Ge": 0.0}, "lowest_empty_state_shares": {"O": 0.31, "Si": 0.0, "Hf": 0.05, "Nb": 0.64, "Ge": 0.0}, "threshold_shift_V": 0.151, "largest_force_left_eV_per_angstrom": 0.046, "dopants": {"Ge": {"effective_coordination_number": 4.18, "oxygen_bond_angstrom": 1.77, "share_of_its_oxygens_on_Si": 0.44, "share_of_its_oxygens_on_Hf": 0.25}, "Nb": {"effective_coordination_number": 4.97, "oxygen_bond_angstrom": 1.951, "share_of_its_oxygens_on_Si": 0.11, "share_of_its_oxygens_on_Hf": 0.63}}, "Si_O_Si_bridges": 43, "oxygens_on_one_Si": 10, "O_O_bonds": 0}, "structure_from_the_learned_potentials": {"cell_angstrom": [10.5, 10.5, 30.0], "elements": "O Si O O O O Si O O O Si O O O Si O O Si O Si O Si O O O Si O Si Si O Si Si O O O O Si O O O O O Si O O O O O Si Si Si Si O O O O O O O O Si O O Si Si Si O O Si O Si O Hf O O O Hf Hf Hf O O O Hf Hf O O O Hf Hf O O Hf O O O O Hf O O Hf Hf Hf O O O O O O Hf O Hf O O O O O Hf O Hf Hf O Hf O Hf O O O O O O Hf O Hf O O O O O Hf Hf O O O O O O Nb O Nb O O O O Ge Nb O O O Ge O Nb O O Ge O O O Ge O O", "tags": "10101111011001011011101010001011110111000010000100101010010000010110110022222221112212211212111112211222112221112121212121212121221122121211121111111111111111111111111111", "positions_angstrom": [[9.046, 3.521, 14.969], [9.276, 6.598, 9.049], [9.7, 1.699, 12.685], [2.996, 5.014, 5.332], [6.83, 2.495, 11.228], [9.793, 9.534, 12.752], [10.02, 7.977, 13.101], [7.417, 4.112, 18.552], [1.563, 6.036, 7.063], [8.396, 6.272, 10.387], [9.726, 0.336, 11.782], [9.256, 2.443, 7.617], [2.486, 1.594, 9.056], [1.884, 2.509, 17.266], [8.118, 1.306, 7.506], [0.472, 0.36, 10.71], [4.707, 9.463, 13.749], [5.619, 5.34, 8.603], [4.266, 8.546, 11.482], [1.888, 1.196, 10.533], [8.848, 6.946, 12.766], [3.418, 9.474, 7.586], [2.902, 4.394, 9.972], [8.483, 7.932, 8.531], [8.29, 0.259, 11.051], [4.455, 5.193, 6.035], [5.246, 6.572, 5.673], [1.819, 4.564, 6.399], [4.192, 9.961, 10.686], [4.248, 5.209, 7.693], [1.555, 6.08, 12.42], [1.379, 3.946, 10.325], [1.702, 0.506, 19.085], [1.506, 2.611, 11.218], [0.328, 7.123, 8.995], [4.962, 6.948, 14.009], [1.62, 1.243, 16.2], [0.78, 5.069, 11.359], [0.644, 3.569, 8.904], [4.739, 2.2, 7.749], [10.146, 8.079, 6.621], [4.772, 8.794, 7.01], [7.646, 6.437, 11.838], [6.522, 4.073, 8.084], [7.016, 1.912, 6.472], [3.622, 9.763, 9.189], [6.17, 6.789, 8.131], [5.656, 0.172, 10.678], [5.922, 2.996, 6.993], [5.887, 7.631, 6.757], [7.0, 1.057, 10.481], [8.675, 8.676, 7.105], [1.422, 5.755, 14.013], [8.685, 10.321, 7.154], [3.067, 0.439, 11.349], [0.257, 4.085, 6.296], [2.465, 3.141, 6.921], [8.349, 9.378, 17.149], [2.119, 8.528, 7.439], [7.323, 1.287, 8.92], [10.026, 3.853, 7.75], [3.101, 0.407, 6.853], [5.366, 3.873, 5.733], [5.114, 8.109, 12.82], [0.922, 7.451, 7.502], [6.252, 3.565, 12.298], [4.676, 3.872, 12.003], [9.201, 5.213, 8.15], [3.97, 4.962, 11.043], [5.228, 5.498, 10.154], [3.167, 1.871, 7.601], [7.318, 8.254, 6.267], [9.781, 2.435, 23.138], [8.426, 9.438, 24.599], [3.175, 5.934, 24.609], [8.425, 5.934, 24.6], [9.793, 5.933, 23.132], [7.124, 4.182, 24.238], [9.793, 9.436, 23.13], [1.61, 7.48, 19.426], [4.058, 3.401, 15.615], [6.726, 4.858, 15.658], [1.879, 7.684, 24.239], [7.13, 7.685, 24.23], [4.316, 2.411, 21.087], [8.367, 0.698, 22.648], [5.976, 2.437, 24.667], [0.58, 6.042, 18.416], [8.239, 7.663, 20.54], [3.117, 4.177, 22.658], [6.54, 2.544, 16.689], [1.871, 0.686, 24.246], [7.411, 0.959, 18.422], [4.369, 9.551, 21.02], [7.052, 6.006, 20.323], [2.944, 0.339, 15.809], [3.189, 0.682, 20.503], [0.723, 2.435, 24.668], [5.646, 4.182, 22.854], [3.136, 4.308, 17.149], [3.28, 4.035, 20.554], [4.541, 5.935, 23.136], [0.397, 4.182, 22.855], [5.985, 5.94, 24.658], [1.678, 5.58, 16.597], [9.538, 2.419, 20.836], [3.13, 7.687, 22.654], [5.645, 0.689, 22.854], [4.529, 2.436, 23.145], [9.374, 2.571, 17.434], [0.417, 2.281, 19.159], [4.125, 5.884, 20.971], [5.986, 9.433, 24.66], [2.414, 8.18, 14.962], [5.656, 7.686, 22.842], [0.388, 0.321, 16.813], [7.124, 0.688, 24.237], [4.614, 1.159, 18.924], [4.54, 9.436, 23.138], [0.569, 9.321, 19.535], [3.167, 2.438, 24.627], [3.324, 7.854, 20.546], [8.368, 4.176, 22.65], [8.505, 4.287, 20.42], [0.734, 5.938, 24.663], [9.509, 5.946, 21.065], [3.175, 9.438, 24.61], [1.853, 2.58, 20.497], [0.397, 0.689, 22.855], [3.116, 0.698, 22.659], [8.801, 7.538, 16.671], [9.478, 7.599, 18.91], [1.872, 4.182, 24.245], [8.418, 2.437, 24.618], [2.235, 4.858, 18.972], [0.408, 7.685, 22.845], [8.754, 0.89, 15.242], [8.381, 7.687, 22.645], [8.139, 0.566, 20.457], [5.619, 5.987, 18.849], [9.671, 9.376, 21.012], [0.733, 9.432, 24.661], [4.661, 3.964, 18.828], [9.725, 0.494, 19.091], [10.185, 4.3, 19.202], [0.972, 1.891, 14.84], [5.757, 6.967, 15.791], [9.324, 5.524, 16.987], [8.297, 4.005, 16.705], [0.422, 7.584, 16.949], [3.132, 6.024, 11.952], [7.204, 9.352, 20.379], [6.921, 6.877, 17.558], [5.747, 3.383, 15.329], [6.033, 2.283, 18.77], [6.491, 7.581, 12.071], [7.101, 4.957, 12.273], [0.864, 7.546, 12.28], [1.23, 6.956, 15.393], [4.58, 5.782, 16.944], [8.954, 0.586, 17.08], [4.585, 7.582, 19.076], [4.866, 8.573, 16.272], [9.79, 2.048, 14.375], [6.938, 2.357, 20.446], [7.426, 7.525, 15.193], [1.928, 9.443, 20.928], [3.683, 9.346, 15.207], [6.272, 2.847, 13.764], [10.169, 7.746, 14.725]]}, "structure_after_r2SCAN": {"cell_angstrom": [10.5, 10.5, 30.0], "elements": "O Si O O O O Si O O O Si O O O Si O O Si O Si O Si O O O Si O Si Si O Si Si O O O O Si O O O O O Si O O O O O Si Si Si Si O O O O O O O O Si O O Si Si Si O O Si O Si O Hf O O O Hf Hf Hf O O O Hf Hf O O O Hf Hf O O Hf O O O O Hf O O Hf Hf Hf O O O O O O Hf O Hf O O O O O Hf O Hf Hf O Hf O Hf O O O O O O Hf O Hf O O O O O Hf Hf O O O O O O Nb O Nb O O O O Ge Nb O O O Ge O Nb O O Ge O O O Ge O O", "tags": "10101111011001011011101010001011110111000010000100101010010000010110110022222221112212211212111112211222112221112121212121212121221122121211121111111111111111111111111111", "positions_angstrom": [[9.547, 3.5, 14.733], [9.276, 6.598, 9.049], [9.885, 1.605, 12.532], [2.996, 5.014, 5.332], [6.972, 2.512, 11.135], [9.891, 9.433, 12.609], [10.25, 7.919, 12.997], [8.055, 4.105, 18.364], [1.563, 6.036, 7.063], [8.51, 6.218, 10.394], [9.796, 0.238, 11.658], [9.256, 2.443, 7.617], [2.486, 1.594, 9.056], [2.395, 2.522, 16.986], [8.118, 1.306, 7.506], [0.514, 0.25, 10.555], [5.192, 9.504, 13.597], [5.619, 5.34, 8.603], [4.444, 8.499, 11.436], [1.914, 1.113, 10.506], [9.115, 6.808, 12.768], [3.418, 9.474, 7.586], [3.036, 4.199, 10.008], [8.483, 7.932, 8.531], [8.321, 0.2, 11.014], [4.455, 5.193, 6.035], [5.246, 6.572, 5.673], [1.819, 4.564, 6.399], [4.245, 9.931, 10.676], [4.248, 5.209, 7.693], [1.745, 6.05, 12.311], [1.466, 3.853, 10.301], [2.453, 0.428, 18.744], [1.512, 2.518, 11.204], [0.328, 7.123, 8.995], [5.344, 6.969, 13.911], [2.13, 1.268, 15.907], [0.934, 5.02, 11.316], [0.644, 3.569, 8.904], [4.739, 2.2, 7.749], [10.146, 8.079, 6.621], [4.772, 8.794, 7.01], [7.858, 6.398, 11.858], [6.522, 4.073, 8.084], [7.016, 1.912, 6.472], [3.622, 9.763, 9.189], [6.17, 6.789, 8.131], [5.674, 0.208, 10.673], [5.922, 2.996, 6.993], [5.887, 7.631, 6.757], [7.048, 1.038, 10.471], [8.675, 8.676, 7.105], [1.681, 5.761, 13.912], [8.685, 10.321, 7.154], [3.08, 0.356, 11.353], [0.257, 4.085, 6.296], [2.465, 3.141, 6.921], [8.935, 9.331, 17.019], [2.119, 8.528, 7.439], [7.323, 1.287, 8.92], [10.026, 3.853, 7.75], [3.101, 0.407, 6.853], [5.366, 3.873, 5.733], [5.43, 8.12, 12.702], [0.922, 7.451, 7.502], [6.452, 3.534, 12.261], [4.852, 3.806, 12.056], [9.201, 5.213, 8.15], [4.103, 4.829, 11.051], [5.32, 5.432, 10.164], [3.167, 1.871, 7.601], [7.318, 8.254, 6.267], [10.639, 2.37, 22.843], [9.284, 9.373, 24.304], [4.033, 5.869, 24.313], [9.283, 5.869, 24.305], [10.651, 5.868, 22.836], [7.982, 4.117, 23.942], [10.651, 9.371, 22.834], [2.35, 7.424, 19.144], [4.608, 3.354, 15.476], [7.288, 4.801, 15.512], [2.737, 7.619, 23.943], [7.988, 7.62, 23.934], [5.155, 2.358, 20.746], [9.225, 0.633, 22.353], [6.834, 2.372, 24.371], [1.197, 6.023, 18.22], [8.986, 7.623, 20.303], [3.975, 4.112, 22.362], [7.117, 2.49, 16.582], [2.729, 0.621, 23.95], [8.069, 0.916, 18.279], [5.145, 9.481, 20.736], [7.814, 5.968, 20.118], [3.474, 0.396, 15.563], [3.944, 0.598, 20.188], [1.581, 2.37, 24.373], [6.504, 4.117, 22.558], [3.726, 4.345, 16.948], [4.018, 3.959, 20.279], [5.399, 5.87, 22.841], [1.255, 4.117, 22.56], [6.843, 5.875, 24.363], [2.306, 5.639, 16.412], [10.353, 2.365, 20.584], [3.988, 7.622, 22.359], [6.503, 0.624, 22.558], [5.387, 2.371, 22.85], [9.932, 2.52, 17.167], [1.177, 2.213, 18.86], [4.941, 5.803, 20.655], [6.844, 9.368, 24.364], [2.876, 8.225, 14.677], [6.514, 7.621, 22.547], [0.962, 0.306, 16.543], [7.982, 0.622, 23.942], [5.311, 1.036, 18.624], [5.398, 9.371, 22.842], [1.328, 9.263, 19.204], [4.025, 2.372, 24.331], [4.084, 7.797, 20.256], [9.226, 4.111, 22.354], [9.265, 4.215, 20.156], [1.592, 5.873, 24.367], [10.349, 5.876, 20.749], [4.033, 9.373, 24.315], [2.644, 2.452, 20.2], [1.255, 0.624, 22.559], [3.974, 0.633, 22.364], [9.352, 7.518, 16.456], [10.151, 7.525, 18.659], [2.73, 4.117, 23.949], [9.276, 2.372, 24.322], [2.872, 4.792, 18.791], [1.266, 7.62, 22.55], [9.25, 0.834, 15.074], [9.239, 7.622, 22.349], [8.92, 0.535, 20.229], [6.337, 5.891, 18.68], [10.486, 9.306, 20.721], [1.591, 9.367, 24.366], [5.326, 3.895, 18.569], [10.453, 0.458, 18.83], [10.86, 4.195, 18.865], [1.443, 1.869, 14.539], [6.246, 7.031, 15.649], [9.963, 5.512, 16.724], [8.902, 4.004, 16.498], [1.017, 7.628, 16.766], [3.312, 5.974, 11.872], [7.983, 9.32, 20.198], [7.542, 6.817, 17.34], [6.302, 3.326, 15.251], [6.678, 2.236, 18.651], [6.794, 7.632, 11.949], [7.237, 4.959, 12.276], [1.073, 7.518, 12.135], [1.724, 7.007, 15.214], [5.173, 5.77, 16.78], [9.532, 0.543, 16.896], [5.364, 7.544, 18.824], [5.299, 8.603, 16.123], [10.23, 2.001, 14.168], [7.747, 2.34, 20.262], [7.877, 7.613, 15.024], [2.704, 9.395, 20.601], [4.146, 9.371, 15.021], [6.68, 2.75, 13.665], [10.57, 7.784, 14.603]]}, "run_times": ["melt and quench of 2 cells with the learned potential PET-MAD, 64 runs (170 atoms): 2,487 to 5,472 s each on 4 vCPUs (AMD EPYC, Intel Xeon).", "r²SCAN relaxation, 128 runs (170 atoms): 121 to 1,749 s each on 16 vCPUs (AMD EPYC, Intel Xeon).", "HSE06 single point, 4 runs (170 atoms): 461 to 986 s each on 16 vCPUs (AMD EPYC, Intel Xeon)."]}